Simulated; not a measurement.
{"formula": "Tl3Cu2PdF9", "space_group": "C2", "property": "electric field gradients and quadrupole couplings", "method": {"name": "r²SCAN+U (U = 3 eV on Cu)", "program": "dft", "known_error": "In our tests on 74 crystals, none a known magnet or with a U, 83 quadrupole couplings lay typically 10% from the measured ones, but small ones can be far off, and in four salts with nearly degenerate d orbitals Fe's Mössbauer splittings were mostly 1.6 to 3 times too large."}, "notes": ["The gradients are for atoms at rest. Vzz is the tensor's principal value of largest size. A coupling is the size of eQVzz/h, for the isotope's tabulated quadrupole moment Q (Stone, IAEA, INDC(NDS)-0833, 2021). A site's number counts its element's sites in the structure's order.", "Spin–orbit coupling is left out, which can move the gradients at and beside Tl. In our tests it moved some heavy elements' by next to nothing, and Bi's in Bi₂Se₃ by over half.", "We haven't compared a gradient at Tl1 and Tl2 with measurement, so the known error doesn't cover it.", "The gradients are those of the magnetic state, whose order, uneven filling of the orbitals or slight distortion can give a site a gradient or an asymmetry that the structure's symmetry forbids. Where it makes a site's atoms differ, the largest is given. An NQR line leaves out the hyperfine field of that order, which would split it.", "The remaining notes are on the crystal's structure and ground state.", "r²SCAN+U can choose the wrong magnetic order, or give one to a crystal that really has none.", "Where Cu is beyond divalent, the gap and the moments can be false: r²SCAN with a U gave both to LaCuO₃, whose films are paramagnetic metals (Wang et al., arXiv:2504.07369, 2025).", "With a U, an order of the d orbitals can distort a crystal far more than it really does."], "caution": "The crystal's structure or ground state is in some doubt; see the notes after the results.", "values": {"sites": {"Tl1": {"Vzz_1e21_V_per_m2": -1.33, "asymmetry": 0.26}, "Tl2": {"Vzz_1e21_V_per_m2": 1.92, "asymmetry": 0.56}, "Cu": {"Vzz_1e21_V_per_m2": -22.6, "asymmetry": 0.47, "Vzz_axis": "at 89° to its shortest bond (to F)", "isotope": "63Cu", "quadrupole_coupling_size_MHz": 120, "highest_NQR_line_MHz": 62.4}, "Pd": {"Vzz_1e21_V_per_m2": null}, "F1": {"Vzz_1e21_V_per_m2": 12.6, "asymmetry": 0.0}, "F2": {"Vzz_1e21_V_per_m2": 10.6, "asymmetry": 0.01}, "F3": {"Vzz_1e21_V_per_m2": 13.5, "asymmetry": 0.06}, "F4": {"Vzz_1e21_V_per_m2": 13.8, "asymmetry": 0.04}, "F5": {"Vzz_1e21_V_per_m2": 10.1, "asymmetry": 0.07}}}, "structure": {"cell": {"a": 10.113, "b": 6.002, "c": 7.268, "beta": 92.19}, "sites": [["Tl", "2a", 0, 0, 0], ["Tl", "4c", 0.1685, 0.4814, 0.6684], ["Cu", "4c", 0.1626, 0.4927, 0.1622], ["Pd", "2b", 0, 0.9716, 0.5], ["F", "2a", 0, 0.5054, 0], ["F", "4c", 0.0794, 0.2247, 0.3315], ["F", "4c", 0.0879, 0.715, 0.3184], ["F", "4c", 0.1782, 0.9849, 0.6765], ["F", "4c", 0.2387, 0.279, 0.0061]], "relaxed_in": "r²SCAN+U (U = 3 eV on Cu)", "starting_structure": "a calculated one from the Alexandria database"}, "ground_state": {"method": "r²SCAN+U", "program": "dft", "energy_above_hull_meV_per_atom": 13, "magnetic_order": "antiferromagnetic"}, "notes_on_the_results": {"notes": ["In 10²¹ V/m², Vzz comes out as +1.17 (asymmetry 0.12) at Pd. That isn't given as a value, since it's what is left of large parts that cancel, on which our codes have disagreed.", "By Löwdin's projections, Cu's d orbitals hold 9.18 electrons, and dxy + dx²−y² − (dxz + dyz)/2 − dz² is −0.73, with z along the axis of Vzz. These counts move charge from anions to cations, so they compare only between sites with like neighbours, and to about 0.03 electron. A positive imbalance makes Vzz more positive, but uneven p orbitals, which aren't counted, often outweigh it.", "The remaining notes are on the crystal's structure and ground state.", "The crystal's relaxation began in space group P-3m1 with 15 atoms in the primitive cell, and didn't keep that symmetry.", "The electrons with a U may settle in several states, and this is the lowest that a search found in this cell.", "The crystal has moments on Pd, which has no U, and in our tests on such compounds the gap in r²SCAN+U was typically a third of HSE06's."]}, "run_times": {"this_property": ["r²SCAN+U single point with electric field gradients (30 atoms, 98 k-points, spin-polarised): 1.9 min on 16 vCPUs (Intel Xeon).", "r²SCAN+U single point (30 atoms, 98 k-points, spin-polarised): 91 s on 16 vCPUs (Intel Xeon).", "Together these used 55 vCPU-minutes."]}}